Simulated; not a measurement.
{"formula": "Y2CrPt9", "space_group": "P4/mmm", "property": "relaxed structure and formation energy", "method": {"name": "r²SCAN", "program": "our DFT code", "known_error": "On magnetic metals in our tests, it missed measured formation enthalpies by 0.08 eV per atom and volumes by 2% on average. Its competing phases and elements may have used any of our builds. Put on one zero, their energies agreed within 0.13 meV per atom in nine of ten, but about one magnetic run in fifty ended in another state."}, "notes": ["A learned potential took the relaxation's first steps, and DFT finished it. No distortion of lower symmetry was looked for, except any that an order of spins or orbitals brings, so the crystal may be unstable against one.", "The values with spin–orbit coupling rest on a further run, with no atom moved and the spins started along c. All the others leave it out. In our tests on six compounds, our DFT code and VASP differed by 0.01 eV per atom on average in the coupling's effect on the formation energy.", "The hull is built from a list of measured and predicted phases of these elements, in the same method. Most of those were relaxed by a learned potential and then loosely by DFT, which in a few left the potential's cell as it was.", "In our tests the cohesive energies of 22 transition metals missed by 0.4 eV per atom on average, and a compound carries its elements' errors in proportion.", "The states at the Fermi level are averaged over about 0.1 eV.", "A label such as Pt1 counts that element's sites, in the structure's order.", "Our list of phases has no other structure of this formula, so none was compared.", "r²SCAN puts the magnetic metals Cr, Fe and Co too low in energy beside many of their compounds, so one that has been made can seem unstable, most of all where that element is among its competing phases. In our tests, the formation energies of CoSb, Co₂P, Zr₂Co, HfCo₂, FeGe, FeSi and Cr₃Si lay about 0.1 to 0.2 eV per atom above measured ones, but those of Pt's alloys with Cr or Fe (CrPt₃, FePt, FePt₃ and Fe₃Pt) lay about as far below.", "r²SCAN can give a metal moments that are too large, or that the real one lacks, and can choose the wrong order."], "values": {"formation_energy_eV_per_atom": -0.787, "energy_above_hull_meV_per_atom": 30, "cohesive_energy_eV_per_atom": 6.02, "band_gap_eV": 0.0, "states_at_fermi_level_per_eV_per_atom": 0.9, "unenhanced_sommerfeld_coefficient_mJ_per_K2_per_mol_of_atoms": 2.11, "density_g_per_cm3": 16.71, "volume_Å3_per_atom": 16.44, "magnetic_order": "antiferromagnetic", "kind_of_order_is_decided_in_this_method": true, "net_moment_μB_per_formula_unit": 0.0, "formation_energy_with_spin_orbit_eV_per_atom": -0.751, "band_gap_with_spin_orbit_eV": 0.0, "states_at_fermi_level_with_spin_orbit_per_eV_per_atom": 0.9, "dimensions_of_bonding": 3, "is_polar": false, "nearest_neighbours_Å": {"Cr–Pt": 2.74, "Pt–Pt": 2.74, "Y–Pt": 2.86}, "neighbours": {"Y": "12 Pt (4 at 2.86, 4 at 2.89 and 4 at 2.93 Å) [cuboctahedron]", "Cr": "12 Pt (8 at 2.74 and 4 at 2.86 Å) [cuboctahedron]", "Pt1": "8 Pt at 2.74 Å and 4 Cr at 2.86 Å [cuboctahedron]", "Pt2": "8 Pt (4 at 2.86 and 4 at 2.90 Å) and 4 Y at 2.89 Å [cuboctahedron]", "Pt3": "4 Y at 2.86 Å and 8 Pt (4 at 2.90 and 4 at 2.91 Å) [cuboctahedron]", "Pt4": "2 Cr at 2.74 Å, 8 Pt (2 at 2.74, 4 at 2.86 and 2 at 2.91 Å) and 2 Y at 2.93 Å [cuboctahedron]"}, "shortest_distances_of_other_pairs_Å": {"Y–Cr": 3.96}, "lowest_mixture_of_other_formulas": [{"formula": "YPt3", "space_group": "Pm-3m", "share_of_atoms": 0.5, "formation_energy_eV_per_atom": -1.057, "structure_is_from": "the Materials Project"}, {"formula": "CrPt2", "space_group": "I4/mmm", "share_of_atoms": 0.25, "formation_energy_eV_per_atom": -0.413, "structure_is_from": "our own calculations"}, {"formula": "YPt5", "space_group": "P6/mmm", "share_of_atoms": 0.25, "formation_energy_eV_per_atom": -0.741, "structure_is_by_analogy": true}], "energy_above_that_mixture_meV_per_atom": 30}, "structure": {"cell": {"a": 4.045, "c": 12.062}, "sites": [["Y", "2g", 0, 0, 0.3286], ["Cr", "1a", 0, 0, 0], ["Pt", "1c", 0.5, 0.5, 0], ["Pt", "2e", 0, 0.5, 0.5], ["Pt", "2h", 0.5, 0.5, 0.3271], ["Pt", "4i", 0, 0.5, 0.1533]], "relaxed_in": "r²SCAN", "before_relaxation": {"source": "a calculated one from the Alexandria database", "space_group": "P4/mmm", "cell": {"a": 4.057, "c": 12.201}, "sites": [["Y", "2g", 0, 0, 0.3292], ["Cr", "1a", 0, 0, 0], ["Pt", "1c", 0.5, 0.5, 0], ["Pt", "2e", 0, 0.5, 0.5], ["Pt", "2h", 0.5, 0.5, 0.327], ["Pt", "4i", 0, 0.5, 0.1532]]}}, "notes_on_the_results": {"notes": ["The formation energy is relative to hcp Y (ferromagnetic in r²SCAN, unlike the real metal; the moments lower that metal by about 40 meV per Y atom), antiferromagnetic bcc Cr and fcc Pt."]}, "run_times": {"relaxation_and_ground_state": ["The learned potential PET-OMat, first guess at the structure, which DFT may not use (12 atoms): 11 s on 4 vCPUs (AMD EPYC).", "Our DFT code, r²SCAN single point, 3 runs (12 atoms, spin-polarised): from 20 s (50 k-points) to 28 s (294 k-points, light settings) on 4 vCPUs (Intel Xeon), summing to 74 s.", "Our DFT code, r²SCAN single point, 10 runs (spin-polarised): from 14 s (12 atoms, 512 k-points) to 57 s (24 atoms, 256 k-points) on 16 vCPUs, summing to 4.4 min.", "Our DFT code, r²SCAN relaxation, 4 runs (spin-polarised): from 16 s (12 atoms, 243 k-points, 5 steps) to 67 s (24 atoms, 256 k-points, 4 steps) on 16 vCPUs (AMD EPYC), summing to 2.8 min.", "Our DFT code, r²SCAN single point with band energies (24 atoms, 256 k-points, bands at 126 k-points, spin-polarised): 5.3 min on 16 vCPUs (Intel Xeon).", "Our DFT code, r²SCAN single point with density of states (24 atoms, 48 k-points, 384-point k-mesh for the density of states, spin-polarised): 49 s on 16 vCPUs (Intel Xeon).", "Our DFT code, r²SCAN+SOC single point with density of states (24 atoms, 48 k-points, 384-point k-mesh for the density of states): 2.6 min on 16 vCPUs (AMD EPYC).", "Together these used 4.3 vCPU-hours."]}}